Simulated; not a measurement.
{"material": "Hf0.5Zr0.5O2 with Y on 6.25% of the cation sites and compensating vacancies on 1.56% of the O sites, as a (001) film at +1% biaxial strain", "series": ["Hf0.5Zr0.5O2 with 2 X on cation sites and 1 anion vacancy, in a cell of 32 formula units, as a (001) film at +1% strain: the element X changes", "Hf0.5Zr0.5O2 with 2 Y on cation sites and 1 anion vacancy, in a cell of 32 formula units, as a (001) film: the strain changes", "Fluorite oxides with 2 Y on cation sites and 1 anion vacancy, in a cell of 32 formula units, as a (001) film at +1% strain: the host changes"], "method": "Plane-wave PAW DFT in our DFT code, with static nuclei, in a neutral periodic cell of 32 formula units, Hf15Zr15Y2O63. Structures were searched with the learned potential PET-MAD, which also proposed the steps, and relaxed on r²SCAN+rVV10's forces at the k-point (¼, ¼, ¼). Values in r²SCAN, PBEsol and LDA are each relaxed again in that functional, on its own lattice, and HSE06's are single points on the r²SCAN+rVV10 structures. Energies, gaps and charges are taken on four k-points that include Γ, after a search for lower electronic states, which also tries spin in the main method, and in the others if the gap is narrow. A gap is between the last filled and the first empty level there, a defect's included. The smooth cutoff is centred at 570 eV, or 510 eV in HSE06. The film is a bulk cell with no surfaces, whose plane is held at this strain from the same composition's stress-free polar phase (positive is tensile). It can stretch and shear out of that plane. The polar phase's long axis is a, its polar and spacer layers alternate along b, and its polar axis is c. Space groups are those of the pure oxides. The starting state was tested for a plateau by relaxing its atoms further, towards 0.001 eV/Å, and then its cell if they moved, and any fall of over 0.5 meV per formula unit was kept. The reversed states and any minimum on a route weren't tested so. The cations are in one fixed quasi-random arrangement. Coordinations are Hoppe's effective ones, with their weighted bond lengths. The dopants' and vacancies' sites aren't searched again in the reversed state, so it can differ in energy. Uniform reversal is a climbing elastic band on which the rows of anions along c are held in step, as is the ions' net shift along a and b. The atoms are otherwise free. A barrier is its top over the starting state. That top wasn't tested for a second unstable direction, so a lower way may lie beside it. The polarisation is half the charge that a reversal moves along c, by Berry phases. Those phases, and the images' and the reversed state's energies, are at (¼, ¼, ¼). The steepest slope is the field along c at which the band's own path would run downhill throughout. Nothing is relaxed in a field, so it only estimates the intrinsic coercive field. Real films switch by nuclei and moving walls, at lower fields. The free path holds no atoms, and its barrier depends on the cell's size. It was searched with PET-MAD, on which its way between the saddles rests. The other methods have only the saddle that is highest in the main one.", "known_errors": ["The checks against measurements give mean differences, for r²SCAN+rVV10 unless another method is named. Our marks were set beforehand. A value's is in brackets, and changes between compositions or stresses have to be within 50% of their size, with 80% going the right way.", "The polarisation by the tetragonal route, against spontaneous ones inferred from Y-doped HfO2 films: 12% off on 3 values (mark 20%). This met our marks.", "That polarisation, against √3 times the remanent one of (111) HfO2 films with Ce, Y or Zr: 2.1 times as large on 5 values (mark 20%); the changes are 46% off; 2 of 2 go the right way. This missed our marks. A remanent value counts only the part of a film that is polar and switches.", "The steepest slope of a uniform reversal's energy against its polarisation, on the route where it's least, against the coercive fields along c of (111) HfO2 films with Ce, Y or Zr: 7.7 times as large on 5 values (mark 50%). This missed our marks. Films switch by nuclei and moving walls.", "Barriers have no measured values. Other dopants weren't checked, nor the effects of vacancies or strain.", "VASP's r²SCAN+rVV10 differs by 4% on 22 barriers (of 74 meV per formula unit on average).", "In undoped crystals, on 24 barriers (of 106 meV per formula unit on average), the differences from the RPA are 5% for r²SCAN+rVV10, 7% for r²SCAN, 5% for PBEsol, 9% for LDA and 12% for HSE06.", "The free path is searched twice, the second time harder, and the lower sound one is kept. ", "Our DFT code warns that the Berry phases' mesh is coarse, but 2×2×4 k-points changed 15 polarisations by 0.3% at most.", "Another quasi-random arrangement of the dopants changed 48 uniform barriers by 11% on average, and 37 meV per formula unit at most."], "doubts": ["Some of these results are doubtful; see the notes after them."], "starting_state": {"r²SCAN+rVV10": {"a_b_c_A": [5.315, 5.105, 5.061], "angles_deg": [89.7, 90.0, 90.0], "volume_per_cation_site_A3": 34.33, "by_element": {"Y": {"coordination": 6.4, "bond_A": 2.266, "bader_charge_e": 2.24}, "Hf": {"coordination": 6.7, "bond_A": 2.138, "bader_charge_e": 2.73}, "Zr": {"coordination": 6.6, "bond_A": 2.148, "bader_charge_e": 2.69}, "O": {"coordination": 3.4, "bond_A": 2.147, "bader_charge_e": -1.36}}, "mean_anion_shifts_from_fluorite_A": {"tetragonal_along_a": 0.354, "polar_along_c": 0.263, "antipolar_along_c": 0.262}, "mean_stress_in_the_plane_GPa": 4.3}, "gap_eV": {"r²SCAN+rVV10": 3.78, "HSE06": 4.89}}, "uniform_reversal": {"by the tetragonal structure": {"motion": "The threefold oxygens go back through their fluorite sites, and the same layers end polar.", "barrier_meV_per_formula_unit": {"r²SCAN+rVV10": 50.1, "LDA": 46.9, "HSE06": 49.7}, "polarisation_uC_per_cm2": {"r²SCAN+rVV10": 45.5, "r²SCAN": 43.5, "PBEsol": 46.3, "LDA": 48.8}, "steepest_slope_as_a_field_there_and_back_MV_per_cm": {"r²SCAN+rVV10": [10.4, 8.8], "LDA": [10.2, 8.7]}, "reversed_state's_energy_meV_per_formula_unit": {"r²SCAN+rVV10": 15.6, "r²SCAN": 15.4, "PBEsol": 14.2, "LDA": 14.1}, "no_field": "In r²SCAN and PBEsol the band takes another way, or is too irregular for one.", "r²SCAN+rVV10": {"tetragonal_minimum": "none, so the band may pass by other structures", "anions'_mean_travel_against_the_cations_A": 0.516, "effective_charge_of_an_anion_over_that_travel_e": -1.92, "images": {"charge_switched_uC_per_cm2": [0.0, 6.1, 12.8, 20.6, 43.7, 44.1, 45.9, 53.7, 60.6, 70.5, 78.1, 84.8, 91.1], "energy_meV_per_formula_unit": [0.0, 5.9, 19.8, 35.3, 44.7, 45.4, 46.3, 48.5, 49.9, 45.1, 33.2, 21.0, 15.6], "largest_force_left_eV_per_A": 0.06}}, "top": {"r²SCAN+rVV10": {"a_b_c_A": [5.315, 5.105, 5.064], "angles_deg": [91.0, 90.3, 90.0], "volume_per_cation_site_A3": 34.35, "by_element": {"Y": {"coordination": 6.7, "bond_A": 2.275, "bader_charge_e": 2.25}, "Hf": {"coordination": 6.1, "bond_A": 2.126, "bader_charge_e": 2.73}, "Zr": {"coordination": 6.1, "bond_A": 2.14, "bader_charge_e": 2.69}, "O": {"coordination": 3.1, "bond_A": 2.14, "bader_charge_e": -1.36}}, "mean_anion_shifts_from_fluorite_A": {"tetragonal_along_a": 0.303, "polar_along_c": -0.077, "antipolar_along_c": -0.068}, "mean_stress_in_the_plane_GPa": 4.2}, "gap_eV": {"r²SCAN+rVV10": 4.15, "HSE06": 5.24}}}, "with the layers changing roles": {"motion": "The spacer layers turn polar as the polar ones turn into spacers. Halfway is the Pbcn structure, or the tetragonal one where the antipolar shift vanishes.", "barrier_meV_per_formula_unit": {"r²SCAN+rVV10": 34.3, "r²SCAN": 25.5, "PBEsol": 30.0, "LDA": 37.8, "HSE06": 21.8}, "HSE06_along_the_band": {"about": "The r²SCAN+rVV10 top is image 4, where the start is 0. HSE06 was run on each inner image whose r²SCAN+rVV10 energy over the start is positive and exceeds 80% of HSE06's at that top, and its highest counts as its top. Its own path wasn't relaxed.", "energy_by_image_meV_per_formula_unit": {"2": 11.3, "3": 19.6, "4": 21.8, "5": 17.8, "6": 9.1, "7": -1.2, "14": 0.9, "15": 8.1, "16": 9.7, "17": 10.2, "18": 13.9, "19": 17.3, "20": 16.2}}, "polarisation_uC_per_cm2": {"r²SCAN+rVV10": 45.2, "r²SCAN": 42.9, "PBEsol": 45.8, "LDA": 48.6}, "steepest_slope_as_a_field_there_and_back_MV_per_cm": {"r²SCAN+rVV10": [15.5, 20.7], "r²SCAN": [17.3, 22.4], "PBEsol": [17.1, 22.3], "LDA": [16.5, 21.0]}, "reversed_state's_energy_meV_per_formula_unit": {"r²SCAN+rVV10": 13.6, "r²SCAN": 12.3, "PBEsol": 13.7, "LDA": 15.4}, "antipolar_shift_near_halfway_A": {"r²SCAN+rVV10": 0.24, "r²SCAN": 0.24, "PBEsol": 0.24, "LDA": 0.23}, "r²SCAN+rVV10": {"note": "A structure on the way lies below both polar states, so they're only metastable against it.", "anions'_mean_travel_against_the_cations_A": 0.512, "effective_charge_of_an_anion_over_that_travel_e": -1.92, "images": {"charge_switched_uC_per_cm2": [0.0, 5.0, 10.0, 15.1, 21.5, 25.9, 31.6, 37.2, 41.9, 45.2, 46.6, 49.5, 52.5, 57.0, 61.9, 66.6, 71.0, 75.5, 77.2, 79.1, 82.4, 86.4, 90.4], "energy_meV_per_formula_unit": [0.0, 5.6, 17.8, 29.1, 34.3, 32.3, 25.9, 18.0, 7.9, -3.5, -12.6, -11.0, -0.6, 11.5, 21.4, 25.8, 24.0, 21.1, 24.6, 26.6, 23.0, 16.8, 13.6], "largest_force_left_eV_per_A": 0.08}}, "top": {"r²SCAN+rVV10": {"a_b_c_A": [5.315, 5.105, 5.109], "angles_deg": [89.7, 93.3, 90.0], "volume_per_cation_site_A3": 34.6, "by_element": {"Y": {"coordination": 6.5, "bond_A": 2.271, "bader_charge_e": 2.24}, "Hf": {"coordination": 6.4, "bond_A": 2.12, "bader_charge_e": 2.73}, "Zr": {"coordination": 6.1, "bond_A": 2.125, "bader_charge_e": 2.69}, "O": {"coordination": 3.2, "bond_A": 2.131, "bader_charge_e": -1.36}}, "mean_anion_shifts_from_fluorite_A": {"tetragonal_along_a": 0.352, "polar_along_c": 0.139, "antipolar_along_c": 0.205}, "mean_stress_in_the_plane_GPa": 1.1}, "gap_eV": {"r²SCAN+rVV10": 3.82, "HSE06": 4.94}}}, "across the cation planes": {"motion": "The threefold oxygens go on through a plane of cations, by the Pbcm structure. That moves charge the opposite way to the other two routes.", "barrier_meV_per_formula_unit": {"r²SCAN+rVV10": 150.9, "r²SCAN": 165.0, "PBEsol": 152.8, "LDA": 146.7, "HSE06": 183.7}, "polarisation_uC_per_cm2": {"r²SCAN+rVV10": 67.6, "r²SCAN": 69.1, "PBEsol": 67.3, "LDA": 66.7}, "steepest_slope_as_a_field_there_and_back_MV_per_cm": {"r²SCAN+rVV10": [16.9, 16.0], "r²SCAN": [17.7, 17.2], "PBEsol": [17.1, 16.5], "LDA": [17.3, 16.5]}, "reversed_state's_energy_meV_per_formula_unit": {"r²SCAN+rVV10": 4.0, "r²SCAN": 4.1, "PBEsol": 3.6, "LDA": 3.3}, "r²SCAN+rVV10": {"anions'_mean_travel_against_the_cations_A": 0.718, "effective_charge_of_an_anion_over_that_travel_e": -2.05, "images": {"charge_switched_uC_per_cm2": [0.0, 8.1, 18.7, 32.3, 49.1, 67.4, 85.7, 102.4, 116.5, 127.2, 135.2], "energy_meV_per_formula_unit": [0.0, 9.2, 43.9, 89.6, 132.4, 150.7, 133.3, 90.2, 42.4, 12.4, 4.0], "largest_force_left_eV_per_A": 0.07}}, "top": {"r²SCAN+rVV10": {"a_b_c_A": [5.315, 5.105, 4.928], "angles_deg": [90.5, 89.9, 90.0], "volume_per_cation_site_A3": 33.43, "by_element": {"Y": {"coordination": 6.2, "bond_A": 2.278, "bader_charge_e": 2.24}, "Hf": {"coordination": 6.3, "bond_A": 2.126, "bader_charge_e": 2.72}, "Zr": {"coordination": 6.2, "bond_A": 2.141, "bader_charge_e": 2.67}, "O": {"coordination": 3.1, "bond_A": 2.128, "bader_charge_e": -1.35}}, "mean_anion_shifts_from_fluorite_A": {"tetragonal_along_a": 0.355, "polar_along_c": 0.605, "antipolar_along_c": 0.605}, "mean_stress_in_the_plane_GPa": 4.7}, "gap_eV": {"r²SCAN+rVV10": 3.76, "HSE06": 4.82}}}}, "easiest_uniform_route": {"r²SCAN+rVV10": "with the layers changing roles", "LDA": "with the layers changing roles", "HSE06": "with the layers changing roles"}, "lowest_free_path_found": {"search": "PET-MAD relaxed 14 paths, towards 3 reversed states. The one that was kept, by its r²SCAN+rVV10 top, began as the route by the tetragonal structure, taken as a moving front. It has 3 high summits in PET-MAD, of which r²SCAN+rVV10 refined 3.", "barrier_meV_per_formula_unit": null}, "changes": {"from": "Hf0.5Zr0.5O2 with Y on 6.25% of the cation sites and compensating vacancies on 1.56% of the O sites, as a (001) film at 0% biaxial strain", "the barrier to uniform reversal by the tetragonal structure, in meV per formula unit": {"r²SCAN+rVV10": 2.6, "LDA": 6.3, "HSE06": 3.9, "methods_agree_on_the_sign": "yes among these, but there is no value in r²SCAN and PBEsol", "note": "The other case's record lists a doubt on this."}, "the barrier to uniform reversal with the layers changing roles, in meV per formula unit": "Not compared, as the two cases' bands pass by different structures halfway.", "the barrier to uniform reversal across the cation planes, in meV per formula unit": {"r²SCAN+rVV10": 1.2, "r²SCAN": 3.7, "PBEsol": 1.0, "LDA": -2.9, "HSE06": 4.4, "methods_agree_on_the_sign": "no"}, "the polarisation that reverses by the tetragonal structure, in μC/cm²": {"r²SCAN+rVV10": -3.1, "r²SCAN": -3.4, "PBEsol": -3.0, "LDA": -2.3, "methods_agree_on_the_sign": "yes"}, "the polarisation that reverses across the cation planes, in μC/cm²": {"r²SCAN+rVV10": 0.9, "r²SCAN": 1.2, "PBEsol": 0.8, "LDA": 0.1, "methods_agree_on_the_sign": "too close to tell"}}, "r²SCAN+rVV10_structure_at_the_top_with_the_layers_changing_roles": {"cell_A": [[10.63, 0.0, 0.0], [0.0, 10.211, 0.0], [-0.582, 0.047, 10.201]], "fractional_positions": {"Y": "0.0033 0.0070 0.0099; 0.2378 0.5062 0.2677", "Hf": "0.0246 0.0117 0.5025; 0.9804 0.2596 0.7678; 0.0203 0.5110 0.5036; 0.9852 0.7454 0.2561; 0.2737 0.2377 0.5048; 0.2723 0.7415 0.5040; 0.5055 0.2454 0.2687; 0.4836 0.2639 0.7709; 0.5074 0.5155 0.0028; 0.5188 0.5154 0.4989; 0.4855 0.7513 0.2576; 0.7351 0.9865 0.7723; 0.7568 0.2403 0.0033; 0.7763 0.2349 0.5066; 0.7582 0.7360 0.0021", "Zr": "0.9854 0.2506 0.2599; 0.0075 0.5124 0.0046; 0.9826 0.7553 0.7617; 0.2371 0.0015 0.2643; 0.2328 0.9870 0.7649; 0.2480 0.2306 0.9891; 0.2325 0.4986 0.7597; 0.2550 0.7377 0.0049; 0.5052 0.0157 0.0076; 0.5263 0.0113 0.5077; 0.4824 0.7558 0.7648; 0.7417 0.0031 0.2559; 0.7331 0.5033 0.2580; 0.7323 0.4964 0.7588; 0.7728 0.7410 0.5007", "O": "0.1503 0.1385 0.1320; 0.1174 0.1431 0.3795; 0.1778 0.1152 0.6206; 0.1095 0.1376 0.8709; 0.0781 0.3920 0.1625; 0.1681 0.3948 0.4348; 0.0670 0.4023 0.6731; 0.1553 0.3925 0.9180; 0.1301 0.6457 0.1238; 0.1152 0.6428 0.3791; 0.1614 0.6284 0.6227; 0.1040 0.6292 0.8738; 0.0743 0.9004 0.1865; 0.1824 0.9041 0.4268; 0.0708 0.8967 0.6647; 0.1485 0.8794 0.9083; 0.3951 0.1538 0.1256; 0.3733 0.1155 0.3777; 0.4302 0.1395 0.6230; 0.3555 0.1148 0.8751; 0.4092 0.3663 0.3902; 0.3199 0.3510 0.6710; 0.3995 0.3625 0.9256; 0.3891 0.6144 0.1267; 0.3724 0.6248 0.3817; 0.4109 0.6227 0.6265; 0.3559 0.6179 0.8776; 0.3229 0.8558 0.1656; 0.4288 0.8573 0.4178; 0.3251 0.8528 0.6661; 0.4008 0.8641 0.9157; 0.6418 0.1409 0.1326; 0.6247 0.1390 0.3838; 0.6802 0.1136 0.6263; 0.6032 0.1356 0.8808; 0.5551 0.4047 0.1675; 0.6653 0.3912 0.4146; 0.5673 0.3981 0.6635; 0.6482 0.3895 0.9134; 0.6370 0.6387 0.1272; 0.6145 0.6401 0.3753; 0.6600 0.6239 0.6202; 0.6073 0.6356 0.8773; 0.5668 0.9085 0.1714; 0.6789 0.8976 0.4142; 0.5740 0.8949 0.6697; 0.6479 0.8904 0.9224; 0.8843 0.1236 0.1359; 0.8690 0.1069 0.3833; 0.9289 0.1361 0.6223; 0.8496 0.1208 0.8745; 0.8143 0.3566 0.1643; 0.9190 0.3555 0.4151; 0.8190 0.3526 0.6674; 0.9020 0.3592 0.9197; 0.8865 0.6148 0.1256; 0.8646 0.6096 0.3749; 0.9108 0.6234 0.6245; 0.8539 0.6121 0.8770; 0.8213 0.8501 0.1661; 0.9313 0.8488 0.4211; 0.8217 0.8538 0.6654; 0.8899 0.8551 0.9077"}}, "notes_on_the_results": {"doubts": ["In r²SCAN the band by the tetragonal structure settled on another way than in r²SCAN+rVV10, so its top (49.5 meV per formula unit) isn't counted as this route's barrier.", "In PBEsol the band by the tetragonal structure settled on another way than in r²SCAN+rVV10, so its top (48.7 meV per formula unit) isn't counted as this route's barrier.", "The structure found as the free path's top lies no higher than an end of its path in r²SCAN+rVV10 (11.3 meV per formula unit), so no barrier is given.", "r²SCAN+rVV10 found no saddle near the free path's top, which was only relaxed across PET-MAD's path, and wasn't relaxed in other functionals.", "The free path's top lies at 1.23 eV a cell in PET-MAD and 0.36 in r²SCAN+rVV10, where an atom has moved 0.73 Å from the path. So the search is a poor guide here, and it wasn't tested that this saddle still joins the two states."]}, "run_times": ["tighter r²SCAN+rVV10 relaxations of the phases in our DFT code, 6 runs (95 atoms): 44 to 134 s each on 8 vCPUs (AMD EPYC, AMD EPYC 9755, Intel Xeon).", "one route's r²SCAN+rVV10 relaxations and elastic bands in our DFT code, with starts and steps from PET-MAD, 3 runs (95 atoms): 956 to 2,588 s each on 8 vCPUs (AMD EPYC).", "a search for paths with PET-MAD, and its r²SCAN+rVV10 saddles in our DFT code, 2 runs (95 atoms): 1,485 to 2,442 s each on 16 vCPUs (AMD EPYC, Intel Xeon).", "r²SCAN+rVV10 single points in our DFT code, with a search for lower electronic states and Bader charges (95 atoms): 1,972 s on 8 vCPUs (Intel Xeon).", "the phases, bands and saddle relaxed again in r²SCAN, in our DFT code, with steps from PET-MAD (95 atoms): 5,268 s on 8 vCPUs (Intel Xeon).", "tighter r²SCAN relaxations of the phases in our DFT code (95 atoms): 536 s on 8 vCPUs (Intel Xeon).", "r²SCAN single points in our DFT code, with a search for lower electronic states (95 atoms): 640 s on 8 vCPUs (AMD EPYC).", "the phases, bands and saddle relaxed again in PBEsol, in our DFT code, with steps from PET-MAD (95 atoms): 2,137 s on 8 vCPUs (Intel Xeon).", "tighter PBEsol relaxations of the phases in our DFT code (95 atoms): 296 s on 8 vCPUs (Intel Xeon).", "PBEsol single points in our DFT code, with a search for lower electronic states (95 atoms): 161 s on 8 vCPUs (AMD EPYC).", "the phases, bands and saddle relaxed again in LDA, in our DFT code, with steps from PET-MAD (95 atoms): 1,752 s on 8 vCPUs (AMD EPYC).", "tighter LDA relaxations of the phases in our DFT code (95 atoms): 313 s on 8 vCPUs (Intel Xeon).", "LDA single points in our DFT code, with a search for lower electronic states (95 atoms): 214 s on 8 vCPUs (Intel Xeon).", "HSE06 single points in our DFT code, with a search for lower electronic states (95 atoms): 3,589 s on 16 vCPUs (Intel Xeon).", "r²SCAN+rVV10 single points in our DFT code, with a search for lower electronic states and Berry phases (95 atoms): 2,944 s on 8 vCPUs (AMD EPYC).", "r²SCAN single points in our DFT code, with a search for lower electronic states and Berry phases (95 atoms): 3,070 s on 8 vCPUs (AMD EPYC).", "PBEsol single points in our DFT code, with a search for lower electronic states and Berry phases (95 atoms): 1,014 s on 8 vCPUs (Intel Xeon).", "LDA single points in our DFT code, with a search for lower electronic states and Berry phases (95 atoms): 556 s on 8 vCPUs (AMD EPYC).", "HSE06 single points in our DFT code, with a search for lower electronic states (95 atoms): 145 s on one H100."]}